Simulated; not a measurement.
{"subject": "Segregation of N as an interstitial to the coincidence interface of Si-terminated NiSi2(111) with Ti-terminated TiN(111)", "series": ["Guests as interstitials at the coincidence interface of Si-terminated NiSi2(111) with Ti-terminated TiN(111), in which the guest changes", "N as an interstitial at the interfaces of NiSi2 (fluorite), in which the other material or the faces that meet changes"], "method": "Plane-wave PAW r²SCAN, at a cutoff of 510 eV, with no spin–orbit coupling, zero-point energy or entropy. The periodic cell has 189 sites and one guest for every 0.88 nm² of the interface, 10.1 Å from its images. Its size is fixed, and its second interface, whose atoms are held, is 16.0 Å away across the NiSi2. The learned potential PET-MAD proposed forms at the interface from 66 starts. r²SCAN relaxed 5 of those forms, mostly the likeliest to be lowest. The perfect crystal, in a cell of 96 sites, was searched likewise. Throughout, the perfect crystal included, the guest is an added atom. It may prefer another sort of site, which isn't compared here. A guest beside a vacancy wasn't tried, and a large one may lie lower there. Nor was it tried on the sites of the TiN or inside that, where it may lie lower. Relaxations ran to 0.015 eV/Å, looser than the program's default, on 4 k-points with a Gaussian smearing of 0.25 eV. Each energy is a single point on 27 k-points, at a smearing of 0.15 eV, with a search for lower electronic states, extrapolated to no smearing. In those the program solves a few k-points and interpolates to the rest, which isn't its default, and the search's trials take a coarser mesh. The other cells' meshes are about as dense. The other methods are such single points on r²SCAN's lowest structures, scaled to their own volume of NiSi2: PBEsol (480 eV, lengths × 1.0007) and RPBE (480 eV, lengths × 1.0174). Neighbours are an element's atoms up to 1.25 times as far as its nearest. A segregation energy is a form's energy less that of the guest's lowest form in the perfect crystal, so a negative one means that the interface binds it. Whether the guest would dissolve or precipitate isn't tested.", "known_errors": "In our tests on 6 cases at interfaces, twice the area moved the lowest segregation energy by 0.04 eV on average (8% of the mean size, and at most 0.11 eV), and the change in the work of separation by 0.07 eV on average (8% of the mean size, and at most 0.18 eV). Harder searches on other potentials found a form over 0.05 eV lower, in the bulk or at the interface, in none of 20 random cases, and on the faces in 4 of 20. None of those tests had a compound wire or SiO2. An added guest in a conducting compound has many forms. ", "lab_check": "Too few measurements could be compared to pass or fail our segregation energies at interfaces. Against the only one, a loosely measured enthalpy at Al's interface with Al₂O₃, r²SCAN bound the guest too weakly, by 57% of the measured size.", "clean_interface": {"method": "r²SCAN", "surface_cells_of_wire_and_partner": [7, 12], "angle_between_their_shortest_lattice_vectors_deg": 10.9, "wire_strain_percent": 0, "partner_principal_strains_percent": [-2.8, -2.8], "wire_thickness_A": 16.0, "partner_thickness_A": 9.5, "wire_atoms_in_a_full_layer": 21, "wire_atoms_added_at_the_interface": 0, "wires_outer_layers": [{"atoms": 21, "spacing_from_the_partners_first_layer_A": 2.79}], "pairs_across_the_interface": {"Ni-N": {"shortest_A": 3.99}, "Ni-Ti": {"shortest_A": 2.99, "within_3.41_A": {"pairs_per_nm2": 13.7, "mean_A": 3.09}}, "Si-N": {"shortest_A": 3.36}, "Si-Ti": {"shortest_A": 2.43, "within_3.25_A": {"pairs_per_nm2": 27.3, "mean_A": 2.75}}}, "a_layer_of_the_wire": "It has 3 planes, over which its values are means. The outermost plane is 2.09 Å from the partner's first layer.", "work_of_separation_J_m2": 3.46, "work_of_adhesion_against_a_perfect_face_J_m2": 3.46, "work_of_parting_one_layer_within_the_wire_J_m2": 2.17, "found_by": "learned potentials' searches over translations and the number of the wire's formula units, with the lowest forms relaxed in r²SCAN. The orientation and termination were chosen, and the interface was kept sharp."}, "in_the_perfect_crystal": [{"form": "interstitial", "r²SCAN": {"nearest_site_of_the_clean_cell_A": 1.4, "guest_to_neighbours_A": {"Si": [1.67, 1.67], "Ni": [1.85]}, "guest_Voronoi_volume_A3": 11.2, "largest_move_of_the_host_A": 0.4, "guest_Bader_charge_e": -2.08}}, {"form": "interstitial", "r²SCAN": {"nearest_site_of_the_clean_cell_A": 1.32, "guest_to_neighbours_A": {"Si": [1.72, 1.78, 1.92], "Ni": [1.91]}, "guest_Voronoi_volume_A3": 9.9, "largest_move_of_the_host_A": 0.5, "guest_Bader_charge_e": -2.23, "above_the_lowest_eV": 0.18}}], "at_the_interface": [{"form": "interstitial, 0.2 Å from the plane", "such_places_per_nm2": 3.41, "r²SCAN": {"nearest_site_of_the_clean_cell_A": 1.36, "guest_to_neighbours_A": {"Si": [1.72], "Ti": [1.94, 2.08, 2.11], "Ni": [2.03]}, "guest_Voronoi_volume_A3": 9.6, "largest_move_of_the_host_A": 0.43, "guest_Bader_charge_e": -1.96, "segregation_energy_eV": -2.28}}, {"form": "interstitial, on the plane", "such_places_per_nm2": 3.41, "r²SCAN": {"nearest_site_of_the_clean_cell_A": 1.82, "guest_to_neighbours_A": {"Si": [1.88], "Ni": [2.01], "Ti": [2.01, 2.07, 2.07]}, "guest_Voronoi_volume_A3": 9.6, "largest_move_of_the_host_A": 0.37, "guest_Bader_charge_e": -1.83, "segregation_energy_eV": -1.89}}, {"form": "interstitial, 0.2 Å from the plane", "such_places_per_nm2": 3.41, "r²SCAN": {"nearest_site_of_the_clean_cell_A": 1.83, "guest_to_neighbours_A": {"Si": [1.84], "Ti": [1.94, 2.08, 2.14], "Ni": [2.07], "N": [2.52]}, "guest_Voronoi_volume_A3": 9.4, "largest_move_of_the_host_A": 0.39, "guest_Bader_charge_e": -1.81, "segregation_energy_eV": -1.22}}, {"form": "interstitial, 2.6 Å from the plane", "such_places_per_nm2": 3.41, "r²SCAN": {"nearest_site_of_the_clean_cell_A": 1.16, "guest_to_neighbours_A": {"Si": [1.77, 1.78, 1.86], "Ni": [1.98]}, "guest_Voronoi_volume_A3": 10.9, "largest_move_of_the_host_A": 0.87, "guest_Bader_charge_e": -2.25, "segregation_energy_eV": -1.11}}, {"form": "interstitial, 2.9 Å from the plane", "such_places_per_nm2": 3.41, "r²SCAN": {"nearest_site_of_the_clean_cell_A": 1.29, "guest_to_neighbours_A": {"Si": [1.74, 1.85, 1.85], "Ni": [1.98]}, "guest_Voronoi_volume_A3": 11.3, "largest_move_of_the_host_A": 0.71, "guest_Bader_charge_e": -2.27, "segregation_energy_eV": -0.92}}], "lowest_form": {"segregation_energy_eV": {"r²SCAN": -2.28, "PBEsol": -2.21, "RPBE": -2.06}, "agreement": "The methods agree on the sign. In r²SCAN, PBEsol and RPBE the interface binds the guest. They span 0.22 eV, or 10% of the largest."}, "cohesion": {"method": "The cell is parted between its two materials by 13 Å of vacuum, with a dipole correction, and relaxed. The change in the work of separation is the guest's energy on the faces less that in its lowest form at the interface (Rice and Wang's measure), so a positive one strengthens it and a negative one embrittles it. This is ideal brittle parting, with no plasticity, and it matters only as far as the guest gathers there. r²SCAN relaxed 4 of the potential's forms on the faces. The two materials stay joined at the cell's second interface.", "lab_check": "This sort missed its lab check, of the sign of a guest's effect on adhesion. With the guest in the lowest form that counted on either face, r²SCAN (in some cases r²SCAN+rVV10) had the right sign in 12 of 13 cases where it lowers a measured adhesion, and in 6 of 11 where it raises one (3 of 11 before we found values on oxides' faces unsound, and stopped counting them). With the guest kept on the wire's face those were 9 of 13 and 9 of 11. Most of the measurements are loose, and a bare face can be far more reactive than a real one.", "doubts": ["Some of these results are doubtful; see the notes after them."], "with_the_guest_on_the_face_of_the_wire": {"form": "added, 1.0 Å beyond the outermost plane of the face of NiSi2", "r²SCAN": {"guest_to_neighbours_A": {"Si": [1.76, 1.76], "Ni": [2.07]}, "largest_move_of_the_host_A": 0.46, "guest_Bader_charge_e": -1.93, "change_in_work_function_eV": 0.28, "segregation_energy_eV": -0.71}, "change_in_work_of_separation_eV_per_guest": {"r²SCAN": 1.57, "PBEsol": 1.48, "RPBE": 1.3}, "at_this_coverage": {"r²SCAN": {"J_m2": 0.29, "percent_of_the_clean_work": 8.3}}, "agreement": "The methods agree on the sign. In r²SCAN, PBEsol and RPBE it raises the work of this parting, which isn't the easiest. They span 0.27 eV, or 17% of the largest."}, "with_the_guest_on_the_face_of_the_other_material": {"form": "added, 1.1 Å beyond the outermost plane of the face of TiN", "r²SCAN": {"guest_to_neighbours_A": {"Ti": [1.92, 1.92, 1.92]}, "largest_move_of_the_host_A": 0.12, "guest_Bader_charge_e": -1.51, "change_in_work_function_eV": 0.05, "segregation_energy_eV": -4.04}, "change_in_work_of_separation_eV_per_guest": {"r²SCAN": -1.76, "PBEsol": -1.74, "RPBE": -1.84}, "at_this_coverage": {"r²SCAN": {"J_m2": -0.32, "percent_of_the_clean_work": -9.3}}, "agreement": "The methods agree on the sign. In r²SCAN, PBEsol and RPBE it lowers the work of separation of the interface. They span 0.10 eV, or 5% of the largest."}, "notes_on_the_results": {"doubts": ["In r²SCAN, PBEsol and RPBE, on the faces, the cell without the guest is magnetic, and the guest can change its moments.", "The clean NiSi2 parts more easily within itself, so this isn't where the joint would break, and its own atoms may also gain by staying on the other face."]}}, "structure": {"about": "The lowest form at the interface, relaxed in r²SCAN, in Å, from the guest outwards. The interface is normal to z.", "cell": [[9.52, 3.298, 0.0], [-7.616, 6.596, 0.0], [0.0, 0.0, 25.485]], "atoms": "N 0.00 0.00 0.00; Si -1.28 -0.69 -0.92; Ti 1.48 0.51 1.14; Ni 0.91 0.43 -1.76; Ti -1.31 1.08 1.19; Ti -0.31 -1.67 1.25; Si 1.09 2.52 -0.94; N 1.29 -1.13 2.37; N 0.28 1.62 2.42; N -1.59 -0.55 2.42; Si -1.05 1.59 -2.42; Si 2.88 -0.63 -0.95; Si 0.85 -1.74 -2.52; Ni -1.09 -2.79 -1.59; Ni -2.98 0.51 -1.57; Ti -3.18 -1.07 1.20; Ti 2.56 -2.29 1.13; Ti 0.58 3.32 1.33; Ti -0.01 -0.01 3.63; Si 1.05 -3.60 -0.90; Si 2.79 1.64 -2.46; N 3.16 1.08 2.36; Ni -1.01 3.69 -1.48; Si 0.87 0.48 -4.03; N -2.59 2.19 2.41; N -0.62 -3.31 2.45; Si -3.02 2.75 -0.89; Si -2.98 -1.73 -2.49; Ni 2.83 -2.74 -1.89; Ti 3.44 2.74 1.27; Ti -4.12 1.59 1.19; Ti 4.44 0.03 1.13; Ti 2.85 -0.56 3.58; Ti -2.21 3.84 1.25; Ti -2.20 -3.84 1.32; Ti 1.90 2.17 3.64; Ti 0.95 -2.76 3.62; Ti -1.92 -2.20 3.63; Ti -0.99 2.74 3.64; Ti -2.88 0.54 3.64; Si -2.94 0.50 -3.93; Si -4.81 -0.73 -0.89; Si -1.04 -2.89 -3.91; N 4.11 -1.64 2.34; N 2.18 3.80 2.46; Ni 4.64 0.48 -1.88; N -3.51 -2.73 2.39; N -4.46 -0.03 2.41; Si 0.91 4.93 -0.80; Ni -1.04 1.58 -4.76; N 1.57 0.52 4.90; N -0.33 -1.64 4.89; N -1.30 1.08 4.90; Ni 0.85 -1.72 -4.82; Si -0.92 3.80 -3.85; Si -4.83 1.61 -2.43; Si 4.77 -1.75 -2.50; Si -1.02 -0.61 -5.56; Si 2.79 -2.79 -4.11; Ni 2.76 1.63 -4.77; Ni -2.92 -1.67 -4.80; N 0.61 3.26 4.89; N 2.53 -2.20 4.89; N -3.19 -1.11 4.91; Ti 3.78 -3.31 3.60; Ti 4.76 1.63 3.61; Ti 0.93 4.93 3.65; Si 2.79 -0.60 -5.51; Si 0.86 2.71 -5.54; Si 4.69 0.48 -4.11; Si 6.27 -0.65 -0.88; Ti 0.28 1.60 6.17; Ti 1.25 -1.11 6.18; Ti -1.61 -0.56 6.21; N -5.39 2.71 2.39; N 4.41 -0.01 4.89; N 3.49 2.71 4.89; N -4.14 1.63 4.90; Si -2.90 2.69 -5.55; Ti 5.67 -1.10 3.61; Ni -6.63 0.56 -1.50; Si 0.88 -3.93 -5.55; Ti -5.72 1.07 3.63; Ni 0.89 4.88 -4.83; Ni -4.81 1.59 -4.78; Ni 4.75 -1.73 -4.81; Ti -0.65 -3.30 6.12; Ti 3.15 1.08 6.18; Ti -2.57 2.17 6.21; Si -1.02 1.59 -7.09; Si 0.89 -1.72 -7.11; Si -4.86 -0.59 -5.54; N -0.02 -0.01 7.43; Ti -7.02 2.14 1.32; Ti 2.21 3.82 6.12; Ti -0.67 4.38 6.12; Ti 4.10 -1.67 6.17; Ti -4.46 -0.02 6.20; N 6.94 -2.18 2.45; N 5.35 -2.76 4.89; Si 2.77 1.63 -7.08; Si -6.79 0.57 -3.86; Si -2.91 -1.68 -7.11; N 1.86 2.16 7.36; N 0.96 -2.78 7.36; N 2.83 -0.57 7.40; N -1.90 -2.20 7.40; N -1.00 2.75 7.40; Ni -0.99 -0.60 -7.90; N -2.88 0.53 7.48; Ni 2.81 -0.59 -7.81; Ni 0.87 2.70 -7.90; Ti 5.99 0.56 6.17; Ti -5.39 2.73 6.17; Si 6.63 -0.59 -5.55; Si 0.90 4.90 -7.11; Ti -0.28 -1.65 8.54; Si 4.74 -1.69 -7.11; Si 0.92 0.50 -8.65; Si -4.80 1.60 -7.10; N 7.26 -0.55 4.89; N -6.98 2.19 4.89; Ti -1.29 1.13 8.64; Ti 1.60 0.55 8.66; N 0.93 4.93 7.27; Ni -2.90 2.72 -7.89; Ni 0.92 -3.91 -7.90; N 4.74 1.62 7.43; N -3.84 3.28 7.43; Ti 0.61 3.32 8.40; Si -2.91 0.50 -8.59; Si -0.98 -2.80 -8.68; Ni -4.84 -0.60 -7.88; Ti -3.15 -1.15 8.64; Ti 2.49 -2.20 8.66; N 5.68 -1.09 7.36; N -5.74 1.05 7.40; Si 2.81 -2.77 -8.64; Si -1.00 3.83 -8.68; Ti 3.45 2.67 8.54; Ti 4.42 -0.05 8.66; Ti -4.20 1.61 8.64; Si 4.70 0.50 -8.65; Si -0.97 -0.60 -10.21; Ni 6.63 -0.56 -7.90; Ti 5.33 -2.72 8.54; Si 2.82 -0.58 -10.16; Si 0.90 2.72 -10.22; Si -1.14 -0.52 10.66; Si -2.89 2.74 -10.21; Si 0.92 -3.90 -10.22; Si -6.74 0.50 -8.68; Si 0.93 2.58 10.67; Ni 0.95 0.51 -10.98; Si 2.83 -0.57 10.71; Ti 7.31 -0.58 8.40; Ti -7.04 2.16 8.40; Ni -2.90 0.52 -10.86; Si -4.83 -0.59 -10.20; Si -2.84 2.56 10.66; Si 1.06 -3.79 10.67; Ni -0.95 -2.80 -11.02; Ni 0.91 -1.61 11.33; Si -4.66 -0.46 10.66; Ni 2.81 -2.74 -10.97; Ni -0.98 3.86 -11.02; Ni -0.97 1.59 11.59; Ni 2.89 1.62 11.33; Si -0.99 1.61 -11.66; Ni 4.70 0.49 -10.97; Si 0.92 -1.67 -11.82; Ni -2.91 -1.65 11.59; Si -2.89 -1.67 -11.66; Si 6.64 -0.57 -10.23; Ni 0.93 4.93 11.13; Si 0.95 0.53 12.18; Si 2.83 1.62 -11.82; Ni 4.70 -1.71 11.33; Si -0.96 -2.78 12.09; Si 6.51 -0.49 10.67; Ni -4.75 1.65 11.59; Si -2.88 0.53 12.31; Si -4.79 1.62 -11.66; Si -0.97 3.84 12.09; Si 2.82 -2.75 12.18; Si 4.72 -1.68 -11.81; Ni -6.74 0.50 -11.02; Si 0.92 4.92 -11.92; Si 4.73 0.51 12.18; Si -6.70 0.53 12.09"}, "run_times": ["relaxations with the learned potential PET-MAD, which propose the guest's sites, 3 runs (96 to 189 atoms): 152 to 483 s each on 16 vCPUs (AMD EPYC, Intel Xeon).", "r²SCAN relaxation, 14 runs (96 to 190 atoms): 94 to 634 s each on 8 vCPUs (AMD EPYC, Intel Xeon).", "r²SCAN single point, with a search for lower electronic states, in the DFT code, 3 runs (96 to 97 atoms): 388 to 599 s each on 8 vCPUs (AMD EPYC).", "PBEsol stresses of the perfect crystal, for its lattice, in the DFT code (3 atoms): 6 s on 16 vCPUs (AMD EPYC).", "PBEsol single point, with a search for lower electronic states, in the DFT code, 2 runs (96 to 97 atoms): 231 to 238 s each on 8 vCPUs (AMD EPYC, Intel Xeon).", "RPBE stresses of the perfect crystal, for its lattice, in the DFT code (3 atoms): 6 s on 16 vCPUs (AMD EPYC).", "RPBE single point, with a search for lower electronic states, in the DFT code, 2 runs (96 to 97 atoms): 277 to 299 s each on 8 vCPUs (AMD EPYC).", "r²SCAN single point, with a search for lower electronic states, in the DFT code, 6 runs (189 to 190 atoms): 1,089 to 1,416 s each on 16 vCPUs (AMD EPYC).", "PBEsol single point, with a search for lower electronic states, in the DFT code, 5 runs (189 to 190 atoms): 32 to 95 s each on one H200.", "RPBE single point, with a search for lower electronic states, in the DFT code, 5 runs (189 to 190 atoms): 36 to 102 s each on one H200.", "r²SCAN relaxation, 8 runs (189 to 190 atoms): 27 to 39 s each on one H200.", "r²SCAN single point, with a search for lower electronic states, in the DFT code, 3 runs (189 to 190 atoms): 149 to 219 s each on one H200."]}